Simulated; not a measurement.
{"formula": "Ni3GeTe2", "space_group": "P6_3/mmc", "property": "band gap", "method": {"name": "HSE06, without phonons or spin–orbit coupling", "program": "dft", "known_error": "In our tests HSE06 closed several narrow gaps, of up to 0.3 eV, and an optical one of 0.75 eV. A zero can also be false where the real crystal has a lower symmetry."}, "notes": ["The calculation keeps the crystal's symmetry, so it could miss a gap that needs orbitals or charges to order, or atoms to pair."], "values": {"band_gap_eV": 0.0, "band_gap_with_spin_orbit_eV": null}, "structure": {"cell": {"a": 3.902, "c": 16.48}, "sites": [["Ni", "2c", "1/3", "2/3", 0.25], ["Ni", "4e", 0, 0, 0.1689], ["Ge", "2d", "1/3", "2/3", 0.75], ["Te", "4f", "1/3", "2/3", 0.0942]], "relaxed_in": "r²SCAN+rVV10", "starting_structure": "a calculated one from the Open Quantum Materials Database"}, "ground_state": {"method": "r²SCAN+rVV10", "program": "dft", "energy_above_hull_meV_per_atom": 6, "band_gap_eV": 0.0, "band_gap_with_spin_orbit_eV": 0.0, "magnetic_order": "none"}, "notes_on_the_results": {"notes": ["HSE06 with spin–orbit coupling wasn't run, since so plain a metal would have no gap with it either."]}, "run_times": {"this_property": ["HSE06 single point with band energies (12 atoms, 98 k-points, bands at 5 k-points): 87 s on 16 vCPUs (Intel Xeon).", "HSE06 single point (12 atoms, 98 k-points): 22 s on 16 vCPUs (AMD EPYC).", "Together these used 29 vCPU-minutes."]}}